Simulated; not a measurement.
{"formula": "Ba3Mn2PtO9", "space_group": "R-3m", "property": "orbital make-up of the electronic states", "method": {"name": "r²SCAN+U (U = 1.7 eV on Mn), with Löwdin's projections of the states", "program": "our DFT code", "known_error": "In our tests on eleven compounds of Cr to Ni, VASP's U, which acts on other orbitals than our DFT code's, gave the d states 1 to 9 points more of the valence edge, in one made the lowest empty state another band's, and moved the d states' centre up by up to 0.4 eV and the anion's p down by up to 0.6 in the five where those were compared, while another choice of orbitals often changes a share by 10 to 60% of itself."}, "notes": ["Our DFT code projects the states on free atoms' orbitals, made orthogonal by Löwdin's method, and our own script averages over energy, so counts and shares are approximate.", "A shell's centre is the mean energy of the middle 80% of its filled states, over all its element's atoms, and its marks are the means around their 10% and 90% points. Its count includes its share of the bonds, so a formally empty shell has one too.", "What a shell has below the lowest energy that is counted, as in the 2s bands of N, O and F, is left out, so its count can be short.", "Energies are from the valence-band top, and states are counted down to −12 eV, or −17 for Ba 5p. A shell may have gaps between its marks, so its centre is a mean and needn't be a level. Weight in a distant band can pull a mark far out, and the centre too.", "The U lowers the filled states of the shell that it acts on and raises the empty ones, so these figures depend on its size.", "The shares of the highest filled and the lowest empty state are means over any states that are degenerate with them. Those within 0.3 eV can differ, since a flatter band nearby can outweigh that state.", "The rest of the states lies in shells that aren't named, such as most elements' outer s, or in no orbital, as between the atoms. Most metals' empty p shells aren't projected on, so their neighbours' counts and shares take in part of that weight.", "The empty d shell of Ba is projected on for the shares, and not for the counts.", "The d shell of Ba is wide enough to take in part of the neighbours' states, so its weight in the filled states can be too high.", "These states are calculated without spin–orbit coupling, which would split Ba 5p and Pt 5d.", "The remaining notes are on the crystal's structure and ground state.", "In our tests on oxides, the gap in r²SCAN with a U missed measured ones by 0.5 eV on average, and was about as often too wide as too narrow.", "With spin–orbit coupling a gap in r²SCAN+U is usually too narrow, so it needn't be nearer the real one than the gap without.", "r²SCAN+U can choose the wrong magnetic order, or give one to a crystal that really has none."], "structure": {"cell": {"a": 5.663, "c": 21.804}, "sites": [["Ba", "3a", 0, 0, 0], ["Ba", "6c", 0, 0, 0.2228], ["Mn", "6c", 0, 0, 0.3793], ["Pt", "3b", 0, 0, 0.5], ["O", "9e", 0.5, 0, 0], ["O", "18h", 0.1495, 0.8505, 0.5633]], "relaxed_in": "r²SCAN+U (U = 1.7 eV on Mn)", "starting_structure": "a guess, made by putting other elements into another crystal's structure, and relaxing or resizing it with learned potentials"}, "values": {"filled_shells": {"Ba 5p": {"electrons_per_atom": 5.9, "centre_eV": -10.92, "lower_mark_eV": -11.3, "upper_mark_eV": -9.7}, "Mn 3d": {"electrons_per_atom": 4.8, "centre_eV": -4.06, "lower_mark_eV": -5.8, "upper_mark_eV": -1.4}, "Pt 5d": {"electrons_per_atom": 7.6, "centre_eV": -3.68, "lower_mark_eV": -6.1, "upper_mark_eV": -0.2}, "O 2p": {"electrons_per_atom": 5.1, "centre_eV": -2.67, "lower_mark_eV": -5.4, "upper_mark_eV": -0.6}}, "shares_within_0.3_eV_of_the_valence_band_top_percent": {"O 2p": 61, "Pt 5d": 31, "Mn 3d": 4, "Ba 5d": 2, "the rest": 2}, "shares_within_0.3_eV_of_the_conduction_band_bottom_percent": {"Mn 3d": 56, "O 2p": 33, "Ba 5d": 2, "Pt 5d": 1, "the rest": 7}, "shares_of_the_highest_filled_state_percent": {"O 2p": 64, "Pt 5d": 30, "Mn 3d": 3, "Ba 5d": 1, "the rest": 1}, "shares_of_the_lowest_empty_state_percent": {"Mn 3d": 60, "O 2p": 29, "Ba 5d": 3, "the rest": 9}}, "ground_state": {"method": "r²SCAN+U", "program": "our DFT code", "energy_above_hull_meV_per_atom": 7, "magnetic_order": "antiferromagnetic"}, "notes_on_the_results": {"notes": ["The highest energy at which Ba 5p holds most of the states is −10.44 eV, and the next band begins 3.70 eV above that."]}, "run_times": {"this_property": ["Our DFT code, r²SCAN+U single point with density of states, 2 runs (15 atoms, 6×6×6 k-mesh, 12×12×12 k-mesh for the density of states, spin-polarised): 89 to 93 s each on 16 vCPUs (AMD EPYC).", "Of these, the runs added for the analysis of the shells (methods run: r²SCAN+U) used 24 vCPU-minutes.", "Of these, the runs added for the analysis of the band edges (methods run: r²SCAN+U) used 25 vCPU-minutes.", "A calculation may also rest on runs that weren't added for it."]}}